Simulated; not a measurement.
{"formula": "Ca4Pd2Ga3", "space_group": "C2/m", "property": "optical response and colour of a metal", "method": {"name": "r²SCAN", "program": "dft", "known_error": "In our tests on 21 metals, its reflectance near 633 nm missed the measured one by 4 percentage points in the median, but by 19 to 28 in copper, TiN and AuAl₂, and in an earlier test by 38 in VN."}, "notes": ["The spectrum is that of independent particles, without local fields or spin–orbit coupling. The free electrons' damping isn't calculated, but taken as 0.1 eV. The transitions between bands are smeared by 0.1 eV, and their lifetimes, which would smooth peaks and dips, are left out.", "A reflectance is a flat surface's at normal incidence, and the colour is that of its mirror reflection in daylight. They and ε are means over polarisations. The film is free-standing and has that mean ε, and the sunlight is AM1.5G. The sphere is far smaller than the wavelength, and a value for a range is a mean over photon energy.", "The lowest plasmon is taken as the first energy at which ε₁ rises through zero with an ε₂ under 2, or under 5 if that zero is sharp. The strongest peak of energy loss can lie far higher. Over 8 eV ε₁ often grazes zero, so the plasmon can be many eV wide, and another zero could have counted. Its energy hasn't been tested against measurement."], "values": {"unscreened_plasma_energy_of_free_electrons_eV": 3.43, "least_unscreened_plasma_energy_over_polarisations_eV": 2.93, "polarisation_of_plasmon_and_onset": "in the direction in which the crystal conducts best", "lowest_plasmon_eV": 11.16, "interband_onset_eV": null, "reflectance_percent": {"450 nm": 54, "550 nm": 65, "633 nm": 66, "650 nm": 66}, "permittivity_at_633_nm": {"ε1": -9.9, "ε2": 14}, "interband_ε2": {"0.5 eV": 74, "0.75 eV": 48, "1 eV": 38, "1.25 eV": 27, "1.5 eV": 18, "2 eV": 13, "3 eV": 5.2, "5 eV": 4.7}, "plasmonic_quality_−ε1/ε2_at_633_nm": 0.72, "colour_CIELAB": {"L*": 84, "a*": -2, "b*": 10, "C*": 10}, "sunlight_absorbed_by_an_opaque_piece_percent": 35, "daylight_through_a_10_nm_film_percent": 38, "width_of_hyperbolic_range_eV": 0.0, "absorption_of_a_small_sphere_in_water_um2_per_um3": {"400 to 700 nm": 33, "700 to 1350 nm": 5.2}, "mean_interband_ε2_from_800_to_2500_nm": 38}, "structure": {"cell": {"a": 15.762, "b": 4.018, "c": 7.19, "beta": 109.18}, "sites": [["Ca", "4i", 0.2303, 0, 0.1871], ["Ca", "4i", 0.4235, 0, 0.6227], ["Pd", "4i", 0.4071, 0, 0.0536], ["Ga", "2a", 0, 0, 0], ["Ga", "4i", 0.0997, 0, 0.7237]], "relaxed_in": "r²SCAN", "starting_structure": "a calculated one from the Alexandria database"}, "ground_state": {"method": "r²SCAN", "program": "dft", "energy_above_hull_meV_per_atom": 106, "magnetic_order": "none"}, "notes_on_the_results": {"notes": ["The free electrons' plasma energy is 3.43 eV (4.1 along b, 3.2 at 4° from c and 2.9 nearly perpendicular to the bc plane). The plasmon is given for light polarised in the direction in which the crystal conducts best. With the transitions between bands, the lowest plasmon lies at 11.16 eV, where that polarisation's ε₁ rises through zero and ε₂, with the free electrons' part, is 0.71.", "For light polarised in the direction in which the crystal conducts best, the ε₂ of the transitions between bands is already over 1 at 0.3 eV, the lowest energy that is looked at, so no onset is given. A clear window, in which it stays under 1 just above the plasmon, is looked for only where the plasmon lies under 5 eV.", "At 633 nm, by axis, ε is −13 + 11i along b, −10 + 15i at 33° from c and −6.7 + 16i at 52° from a. Depending on the polarisation, the reflectance runs from 60 to 73%, a contrast of 13 points.", "The absorption of a small sphere of it in water has no strong, clear peak between 0.5 and 5 eV, but rises to 96 μm² per μm³ by 5 eV. The sphere's plasmon needs ε₁ near −3.5 and a small ε₂.", "From 3.43 eV to 4.30 eV, ε₁ is negative for one polarisation and positive for another, and that is the widest of several such stretches. But to count as hyperbolic it has to be larger in size than ε₂ in both, and no such range is 0.05 eV wide. Within that stretch it comes nearest at 4.01 eV, where ε is −1.9 + 5.6i along b and 2.0 + 5.8i at 44° from c."]}, "run_times": {"this_property": ["r²SCAN single point with independent-particle optics (9 atoms, 288 k-points, 150 bands, k·p interpolation between the k-points): 3.5 min on 4 vCPUs (Intel Xeon)."]}}